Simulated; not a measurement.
{"material": "amorphous Co₇₅B₁₄Fe₁₁", "nominal_atomic_percent": {"B": 14.0, "Co": 75.0, "Fe": 11.0}, "how_its_cells_were_made": "The learned potential PET-OMat-S 1.0 cooled 4 melts of about 100 atoms (starting temperature 2700 to 2800 K) at 74 to 78 K/ps, with its pressure corrected to DFT's, to 45% of their starting temperature, and then to 300 K in a few ps. VASP, in r²SCAN at one k-point, with collinear spin from a ferromagnetic start, then relaxed each glass's atoms and volume at 0 K. So fast a quench leaves more disorder than a real glass has, and the composition may really crystallise or unmix.", "cell": "Number 4 of 4. One cell's values scatter about the glass's.", "atoms_in_the_cell": {"B": 14, "Co": 76, "Fe": 11}, "structure": {"method": "A learned potential's quench, relaxed in r²SCAN by VASP.", "cubic_cell_side_angstrom": 10.123, "positions_angstrom": {"B": [[0.3, 7.03, 0.71], [9.1, 8.24, 5.11], [3.52, 1.17, 9.71], [6.54, 3.55, 5.61], [8.22, 7.28, 6.25], [9.35, 8.07, 3.41], [1.57, 8.06, 8.4], [2.95, 4.85, 6.73], [3.11, 7.71, 4.16], [7.37, 9.04, 8.65], [7.66, 0.85, 2.49], [5.49, 7.55, 1.6], [1.42, 4.95, 5.87], [4.3, 4.75, 3.81]], "Co": [[6.7, 5.79, 8.9], [9.85, 3.73, 9.85], [9.97, 2.22, 7.89], [2.4, 9.04, 5.97], [5.04, 2.9, 4.31], [2.61, 5.03, 9.3], [8.99, 0.07, 8.12], [10.12, 8.58, 9.58], [2.62, 9.45, 9.87], [2.16, 6.64, 2.64], [5.25, 2.11, 9.34], [9.82, 3.17, 3.21], [1.29, 1.64, 4.07], [6.08, 7.79, 7.7], [0.59, 5.02, 4.08], [6.35, 9.37, 1.82], [7.77, 9.24, 6.38], [7.98, 2.17, 9.07], [8.19, 4.7, 2.36], [6.55, 0.91, 5.2], [2.57, 9.61, 3.58], [0.39, 6.2, 8.87], [2.22, 7.18, 0.09], [1.16, 4.2, 7.69], [2.88, 5.77, 4.77], [4.92, 4.45, 9.71], [8.43, 7.3, 8.21], [4.71, 6.67, 3.29], [6.43, 7.49, 5.1], [0.12, 8.32, 6.85], [2.07, 1.75, 6.64], [8.55, 6.34, 4.45], [3.64, 3.34, 7.93], [6.95, 7.8, 0.09], [7.94, 0.04, 0.15], [0.32, 9.56, 4.32], [2.0, 0.6, 1.52], [1.35, 10.09, 8.06], [0.27, 3.1, 5.7], [7.21, 7.17, 2.72], [6.31, 3.72, 7.82], [3.74, 0.6, 7.82], [9.79, 6.41, 2.44], [2.02, 6.63, 7.01], [0.03, 0.96, 10.02], [5.11, 2.17, 6.58], [3.32, 1.93, 2.98], [8.66, 4.43, 7.98], [4.82, 4.66, 5.89], [3.34, 2.97, 0.64], [1.1, 5.06, 1.09], [5.59, 0.98, 3.16], [8.68, 2.36, 1.34], [5.16, 9.49, 6.36], [6.47, 1.69, 1.04], [6.39, 5.05, 3.97], [7.22, 2.75, 3.37], [2.54, 4.08, 2.87], [7.22, 3.9, 0.2], [3.59, 8.29, 7.98], [4.65, 7.08, 9.87], [4.26, 7.3, 5.87], [6.15, 5.67, 1.3], [8.79, 8.46, 1.52], [9.7, 0.48, 2.28], [7.99, 2.25, 6.56], [7.09, 5.6, 6.47], [3.69, 5.49, 1.35], [3.69, 8.44, 1.75], [0.96, 7.35, 4.65], [8.44, 4.09, 5.04], [4.94, 8.98, 3.93], [4.34, 0.67, 1.28], [2.81, 3.38, 5.2], [0.07, 0.63, 6.18], [9.78, 5.84, 6.43]], "Fe": [[1.06, 2.65, 1.48], [1.82, 2.28, 9.14], [3.74, 0.86, 5.09], [8.83, 1.39, 4.41], [8.61, 6.01, 0.28], [7.68, 9.34, 3.85], [6.51, 0.69, 7.85], [1.04, 8.58, 1.98], [5.26, 9.51, 9.56], [4.5, 5.89, 7.81], [5.22, 3.6, 2.03]]}}, "density": {"method": "The volume that VASP's r²SCAN gave after the learned potential's quench.", "known_error": "Against 31 measured amorphous metals it was 3% high on average, and its root-mean-square error in a change was 9%.", "g_per_cm3": 8.4}}